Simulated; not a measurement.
{"step": "Ti(N(CH3)2)2Cl* → Ti(N(CH3)2)Cl* + N(CH3)2*", "face": "C54-TiSi₂(131)", "about": "Part of a network of reactions for the thermal atomic layer deposition of TiSi2 on itself. The slab was cut from the crystal at rev-vdW-DF2's lattice (a = 4.805, b = 8.267, c = 8.541 Å), and is 7.5 Å thick, with its lowest 50% of atoms held and Si and Ti outermost. In rev-vdW-DF2 its surface energy is 10% above that of the lowest face that was tried, (111), at chemical potentials midway between those of the film's equilibria with its two neighbouring solids. In rev-vdW-DF2's tests of this slab with Cl, CO and an adatom, a finer k-mesh than the energies' moved an energy of adsorption by up to 0.01 eV (0.8%), a wider cell (where the site was the same) by 0.008 eV (0.5%), and more held layers by 0.01 eV (0.7%), where the percentages are of those energies' mean size. By rev-vdW-DF2's static energies this ending would take up more Si even at the film's Si-poor limit, so a lone fragment here binds to a face that would probably be partly covered. The film is taken to be this form of the crystal, though it may grow in another, or be amorphous.", "method": "Plane-wave PAW DFT in our DFT code. rev-vdW-DF2 made the structures and vibrations, from starts that learned potentials proposed, and r²SCAN+rVV10, optB88-vdW and RPBE are single points on those structures. optB88-vdW is close kin to rev-vdW-DF2, so their agreement shows little, and RPBE has no dispersion, so it binds large fragments too weakly. A star marks what is adsorbed. Each fragment is alone in its cell on a clean face, where a film that grows is crowded and rough. Energies are electronic, with no zero-point energy unless they say so. The slab is Ti24Si48, with its lowest 36 atoms held, in a cell of 1.11 nm² by 25 Å, with a dipole correction. Its k-mesh is 2×2 shifted for structures and 3×3 shifted for energies, which are extrapolated from a Gaussian smearing of 0.2 eV. Each energy had a search for lower electronic states. rev-vdW-DF2's also tested for a magnet, and the other methods have spin only where it found one. Wavenumbers are with the slab held still, so by the reduced mass the stretch of a bond to one of its atoms is too low, by up to about half where that atom is much the lighter. Reactants and products are each at their lowest found, and apart, from runs that aren't among those timed here. Atoms count as bonded within 1.22 times the sum of their covalent radii plus 0.1 Å, and hollows of different stacking aren't told apart.", "search": "The learned potential PET-MAD began 18 scans and 40 guesses with the bonds half made, and refined the lowest, which it also tried at 24 other places. Another learned potential climbed from 32 copies of the lowest tops. DFT tried 4 of the lowest paths, and a lower one may exist. Moves between sites and conformers are taken to be faster than the step. One calculator jumped between all these structures, which is the likely cause of any warning on its trajectory's energy.", "known_errors": ["Against 15 barriers of small molecules on Ru, Rh, Ir and NiAl, derived from measurements (three are those of functionals that match molecular beams, one of them RPBE), the mean absolute error was 0.41 eV (46% of the mean size) in rev-vdW-DF2, 0.50 (55%) in r²SCAN+rVV10, 0.35 (39%) in optB88-vdW and 0.16 (18%) in RPBE. On average rev-vdW-DF2 put the 7 from the gas 0.56 eV (77%) too low, the 5 splittings on the surface 0.29 eV (31%) too low and the 3 recombinations 0.28 eV (22%) too high. In rev-vdW-DF2, 29 differences between them of over 0.2 eV (0.87 on average) were 58% off, and 86% had the right sign. So rev-vdW-DF2 missed our pass mark (0.2 eV and 25%, with differences under 50% off and 85% right in sign). RPBE met it. Trends between faces are barely tested. No measured case had a halogen, a precursor or a large ligand, or was on Mo or a silicide.", "In all 26 whole reactions that were checked against tabulated enthalpies (of metal halides, carbonyls and RuO₄), all four methods put the way from the gaseous precursor to the film too far uphill, by a mean 1.6 to 1.9 eV a molecule (47% to 57% of the mean size). Their spread doesn't show this error, and how it's shared among the steps is unknown.", "A random 162 steps were searched again on PET-MAD alone, about three times as hard and from another seed. In rev-vdW-DF2 its top was over 0.1 eV lower (about 14% of a typical barrier) in 24, and that much higher in 11. Only 10 of the lower ones were converged saddles that lead to the products, and those were at most 0.5 eV lower.", "As a test of the program alone, VASP made r²SCAN+rVV10 single points on the same structures for 1099 steps of smaller fragments without spin. Its barriers differed from our DFT code's by a mean 0.004 eV (0.6% of their mean size), and by at most 0.03."], "outcome": "The top is a saddle that was converged on DFT's forces, with a negative curvature along its mode. DFT relaxations from its two sides gave the structures before and after it. Those could stop at 0.05 eV/Å, so either may be a shelf and no true minimum.", "top_above_the_reactants_eV": {"rev-vdW-DF2": 1.1, "r²SCAN+rVV10": 1.26, "optB88-vdW": 1.09, "RPBE": 1.08, "range": "0.18 eV, 16% of their mean size (0.17 eV without RPBE)"}, "reaction_energy_eV": {"rev-vdW-DF2": 0.07, "r²SCAN+rVV10": 0.19, "optB88-vdW": 0.1, "RPBE": -0.09, "range": "0.28 eV, 249% of their mean size (0.12 eV without RPBE)", "signs": "differ, but only by RPBE's"}, "rates": {"about": "By transition-state theory, at kT/h over the highest in free energy of the top and the two sides, with no tunnelling, diffusion or count of equivalent paths. Where two fragments meet, a constant is per site, and is to be multiplied by both coverages. The adsorbate's atoms vibrate harmonically on a rigid slab, with imaginary modes and those under 50 cm⁻¹ raised to that, which understates the entropy of what is loosely bound.", "°C": [200, 300, 400], "forward": {"rev-vdW-DF2_zero_point_change_to_the_top_eV": -0.05, "rev-vdW-DF2_prefactor_over_the_top_at_300_°C_per_s": "1.4e+13", "log10_rate_constant_per_s": {"rev-vdW-DF2": [2.0, 4.0, 5.4], "r²SCAN+rVV10": [0.2, 2.5, 4.2], "optB88-vdW": [2.0, 4.0, 5.4], "RPBE": [2.2, 4.1, 5.5], "range": [2.0, 1.6, 1.3], "range_without_RPBE": [1.8, 1.5, 1.2]}}, "backward": {"rev-vdW-DF2_zero_point_change_to_the_top_eV": 0.01, "rev-vdW-DF2_prefactor_over_the_top_at_300_°C_per_s": "5.0e+11", "log10_rate_constant_per_s": {"rev-vdW-DF2": [0.8, 2.7, 4.0], "r²SCAN+rVV10": [0.3, 2.3, 3.7], "optB88-vdW": [1.1, 2.9, 4.2], "RPBE": [-0.8, 1.4, 2.9], "range": [1.9, 1.5, 1.3], "range_without_RPBE": [0.8, 0.6, 0.5]}}}, "in_rev-vdW-DF2": {"apart": {"Ti(N(CH3)2)2Cl*": "Ti to 3 Si and 2 Ti; N to 1 Ti (×2)", "Ti(N(CH3)2)Cl*": "Ti to 3 Si and 2 Ti; N to 1 Ti; Cl to 1 Ti", "N(CH3)2*": "N to 1 Ti"}, "along_the_path": {"before": {"eV_against_the_top_on_the_structures_mesh": -1.08, "parting_Ti1–N6_Å": 2.12, "bonded": "Ti to 3 Si and 2 Ti; N to 1 Ti (×2)"}, "top": {"eV_against_the_top_on_the_structures_mesh": 0.0, "parting_Ti1–N6_Å": 4.06, "bonded": "Ti to 3 Si and 2 Ti; N to 2 Ti; N to 1 Ti"}, "after": {"eV_against_the_top_on_the_structures_mesh": -0.16, "parting_Ti1–N6_Å": 4.45, "bonded": "Ti to 3 Si and 2 Ti; N to 2 Ti; N to 1 Ti; Cl to 1 Ti"}}, "at_the_top": {"bonds_to_the_slab_Å": {"Ti1–Si(s)": [2.52, 2.59, 2.71], "Ti1–Ti(s)": [2.93, 3.17], "N6–Ti(s)": [2.06, 2.57], "N15–Ti(s)": [2.11]}, "own_bonds_Å": {"C2–N6": 1.48, "N6–C7": 1.47, "Ti1–N15": 2.08, "C11–N15": 1.48, "N15–C16": 1.48, "Ti1–Cl20": 2.26}, "bader_charge_e": -0.33, "bader_charges_e": {"Ti1": 1.44, "C2": 0.28, "N6": -1.14, "C7": 0.3, "C11": 0.28, "N15": -1.18, "C16": 0.27, "Cl20": -0.64}, "work_function_eV": {"clean": 4.38, "with_it": 4.15}, "d_band_centre_of_the_bonded_atoms_when_clean_eV": 1.04, "largest_move_of_a_slab_atom_Å": 0.26, "wavenumbers_cm-1": "35i 49 68 82 93 102 106 112 150 173 184 191 194 216 218 241 247 272 286 355 382 420 478 509 872 892 999 1012 1056 1060 1075 1080 1098 1111 1187 1195 1370 1381 1397 1404 1409 1415 1420 1425 1429 1432 1439 1448 2867 2872 2885 2888 2917 2929 2932 2943 2949 2964 2972 2998", "structure_Å": "Ti1 0.00 0.00 1.56; C2 -2.36 -4.17 2.38; H3 -2.47 -3.45 3.21; H4 -3.24 -4.05 1.72; H5 -2.37 -5.19 2.80; N6 -1.10 -3.91 1.65; C7 -0.04 -4.13 2.66; H8 -0.04 -5.18 3.00; H9 0.96 -3.90 2.26; H10 -0.22 -3.48 3.54; C11 2.07 1.74 2.94; H12 1.56 1.61 3.92; H13 3.14 1.95 3.15; H14 1.64 2.61 2.43; N15 1.93 0.52 2.11; C16 2.48 -0.64 2.85; H17 2.04 -0.71 3.86; H18 3.58 -0.56 2.94; H19 2.27 -1.57 2.30; Cl20 -1.20 -0.66 3.35; Si(s) 0.90 -1.18 -0.56; Si(s) -1.83 0.03 -0.44; Si(s) -0.22 2.01 0.06; Ti(s) 2.39 0.83 0.08; Ti(s) -1.21 -2.55 0.12; Ti(s) -0.40 -5.27 -0.42"}}, "run_times": ["a search for a fragment's poses with the learned potential PET-MAD (92 atoms): 1,216 s on 16 vCPUs (Intel Xeon).", "a search for a step's saddles with the learned potential PET-MAD (92 atoms): 1,187 s on 16 vCPUs (AMD EPYC).", "rev-vdW-DF2 search for a saddle and its ends in our DFT code, with the learned potential PET-MAD choosing the steps, 2 runs (92 atoms): 594 to 720 s each on 16 vCPUs (AMD EPYC, Intel Xeon).", "rev-vdW-DF2 relaxation of a slab in our DFT code (72 atoms): 31 s on 16 vCPUs (AMD EPYC).", "rev-vdW-DF2 single point on a slab in our DFT code, with a search for lower electronic states, 3 runs (72 to 92 atoms): 14 to 344 s each on 16 vCPUs (AMD EPYC).", "r²SCAN+rVV10 single point on a slab in our DFT code, with a search for lower electronic states, 2 runs (72 to 92 atoms): 104 to 139 s each on 16 vCPUs (AMD EPYC).", "optB88-vdW single point on a slab in our DFT code, with a search for lower electronic states, 2 runs (72 to 92 atoms): 31 to 75 s each on 16 vCPUs (AMD EPYC, Intel Xeon).", "RPBE single point on a slab in our DFT code, with a search for lower electronic states, 2 runs (72 to 92 atoms): 40 to 43 s each on 16 vCPUs (AMD EPYC, Intel Xeon).", "searches for saddles and their ends with a learned potential, and not DFT (92 atoms): 26 s on one shared H100.", "rev-vdW-DF2 force constants of an adsorbate by finite differences in our DFT code, 4 runs (92 atoms): 378 to 579 s each on 16 vCPUs (AMD EPYC, Intel Xeon)."]}